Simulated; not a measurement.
{"formula": "CdCl2", "space_group": "R-3m", "property": "relaxed structure and ground state", "method": {"name": "PBEsol", "program": "VASP 6.6.1", "in_general": "The crystal is relaxed with density functional theory in VASP, a plane-wave PAW code, using PBEsol, a GGA functional, with spin. DFT starts from a learned potential's guess (PET-MAD or PET-OMat) where that lies near the starting structure, and from the starting structure too where the guess goes far. A few collinear magnetic orders are tried wherever a moment survives, and the relaxation keeps the starting symmetry unless such an order lowers it. All this is at 0 K, for perfectly ordered crystals, without zero-point energy, spin–orbit coupling, a Hubbard U or long-range dispersion forces. VASP gives the energies, forces and stresses, and our own optimiser moves the atoms and the cell, with the stress corrected for the finite cutoff."}, "values": {"volume_Å3_per_atom": 26.32, "density_g_per_cm3": 3.86, "formation_energy_eV_per_atom": -1.145, "band_gap_eV": 3.63, "least_direct_gap_eV": 3.67, "magnetic_order": "none"}, "structure": {"cell": {"a": 3.819, "c": 18.755}, "sites": [["Cd", "3a", 0, 0, 0], ["Cl", "6c", 0, 0, 0.2572]], "relaxed_in": "PBEsol", "starting_structure": "a measured one from the Crystallography Open Database", "before_relaxation": {"space_group": "R-3m", "cell": {"a": 3.853, "c": 17.458}, "sites": [["Cd", "3a", 0, 0, 0], ["Cl", "6c", 0, 0, 0.25]]}}, "measured": ["Measured at an unlisted temperature: a = 3.853 Å and c = 17.458 Å (Zeitschrift für Kristallographie 74, 546, 1930; COD 1011332). Cells that old were often given in kX units, and so may be 0.2% too short. The relaxed volume is 5.5% larger. In the measured cell, the relaxed fractional coordinates put every atom within 0.13 Å of its measured place."], "notes_on_the_results": {"notes": ["Relaxed CdCl₂: space group R-3m, 3 atoms in the primitive cell, 26.32 Å³ per atom, 3.86 g/cm³", "Neighbours: Cd has 6 Cl at 2.63 Å [CdCl₆ octahedron, angles 87 to 93°]. Cl has 3 Cd at 2.63 Å. The shortest Cd–Cd distance is 3.82 Å.", "The strongest bonds, judged by their lengths, form layers, and the shortest contact between those is Cl–Cl at 4.05 Å.", "Formation energy: −1.145 eV per atom, from hcp Cd (space group P6_3/mmc) and Cl₂ molecules.", "Magnetism: no moments survive from a start with parallel spins.", "Band gap (PBEsol): 3.63 eV, indirect, from the zone-boundary point k = (0, 0, 1.5) to Γ. The least direct gap is 3.67 eV, at Γ. Here k is in the reciprocal axes of the conventional cell."]}, "run_times": {"this_calculation": ["VASP, PBEsol single point (3 atoms, 64 k-points, spin-polarised, light settings): 14 s on 16 vCPUs (Intel Xeon).", "The learned potential PET-OMat, finite-difference Hessian to precondition DFT's relaxation, 2 runs (3 atoms): 8 to 9 s each on 4 vCPUs.", "VASP, PBEsol relaxation, 2 runs (3 atoms): 29 s (256 k-points, 3 steps) and 34 s (64 k-points, 6 steps) on 16 vCPUs (Intel Xeon).", "VASP, PBEsol single point with band energies (3 atoms, 108 k-points, bands at 110 k-points): 21 s on 16 vCPUs (AMD EPYC).", "Together these used 27 vCPU-minutes."]}}